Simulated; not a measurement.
{"formula": "Fe4AuAl5", "space_group": "P4/mmm", "property": "magnetic moments under pressure", "method": {"name": "r²SCAN, from cells of slightly less and more volume with the shape and atoms relaxed, at 0 K", "program": "dft", "known_error": "In our tests of r²SCAN on three strongly magnetic metals, the net moment's fall with pressure was within 12% of the measured one in two of them, but three times too small in YFe₂, and in 29 crystals whose d ln m/d ln V was 1 or more, another meta-GGA found no magnetic order in half, and typically differed by a factor of two in the rest."}, "notes": ["The values leave out spin–orbit coupling.", "The remaining notes are on the crystal's structure and ground state.", "r²SCAN puts the magnetic metals Cr, Fe and Co too low in energy beside many of their compounds, so one that has been made can seem unstable, most of all where that element is among its competing phases.", "r²SCAN can give a metal moments that are too large, or that the real one lacks, and can choose the wrong order."], "values": {"log_moment_slope_with_log_volume": 2.22, "hydrostatic_bulk_modulus_GPa": 121}, "structure": {"cell": {"a": 3, "c": 14.44}, "sites": [["Fe", "2g", 0, 0, 0.2119], ["Fe", "2g", 0, 0, 0.4095], ["Au", "1a", 0, 0, 0], ["Al", "1d", 0.5, 0.5, 0.5], ["Al", "2h", 0.5, 0.5, 0.1211], ["Al", "2h", 0.5, 0.5, 0.3075]], "relaxed_in": "r²SCAN", "starting_structure": "a calculated one from the Alexandria database"}, "ground_state": {"method": "r²SCAN", "program": "dft", "energy_above_hull_meV_per_atom": 87, "magnetic_order": "antiferromagnetic"}, "notes_on_the_results": {"notes": ["With 2% less and more volume (steps of 0.02 in ln V), and the shape and atoms relaxed, in the same magnetic order, the pressure changes by +2.54 and −2.29 GPa, which is a bulk modulus of 121 GPa. Each 1% of volume changes a by 0.38% and c by 0.23%.", "The integral of the spin density's size, which is 0.86 μB per atom, changes by −4.52% when squeezed and by +4.38% when stretched, so d ln m/d ln V is 2.22."]}, "run_times": {"this_property": ["r²SCAN relaxation in a fixed cell, 7 runs (20 atoms, 392 k-points, spin-polarised): from 22 s (2 steps) to 44 s (5 steps) on 16 vCPUs (AMD EPYC), summing to 3.7 min."]}}